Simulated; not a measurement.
{"material": "amorphous La₀.₉Ti₀.₁O₁.₅₅ on monolayer WSe₂", "family": "amorphous insulators on monolayer channels", "design": {"channel": "WSe2", "host": "La", "guest": "Ti", "share": 0.1, "nitrogen": 0}, "what": "one cell of amorphous La₀.₉Ti₀.₁O₁.₅₅", "formula": "La32Ti4O56", "method": "Quenched from the melt with the learned potential PET-MAD, which also gave the vibrations, and relaxed with its cell in r²SCAN (our DFT code). The gap with vibrations is from one snapshot, so its difference from the gap at rest is noisy. A gap is at Γ. It passes over one filled level for every 20 anions, and up to as many empty ones that are spread over fewer than ten atoms. The optical permittivity is from r²SCAN in VASP.", "check_against_measurements": {"summary": "This method failed its check, against 20 barriers for holes by photoemission on MoS₂ and WS₂ of one or more layers. A change of insulator was 1.31 eV off (root mean square), where 0.5 was allowed and predicting no change gives 1.28. The values were 1.0 eV off, and the worst, one each of TiO₂ and ZnO, 2.5 eV. Three changes of channel on silica were 0.95 eV off, against 0.57. Six conduction edges by internal photoemission were from 0.4 eV too low to 1.4 eV too high. These figures are from before hydrogen was tethered to the anions in the melt. The channel's gap, which the barrier for electrons subtracts, is unchecked, as are the density, the permittivity and the bonds.", "properties": {}}, "caveats": ["By our own rule, a cell is partly crystallised if its cations' strongest Bragg peak is over half a perfect crystal's. Glassy ones have 0.15 to 0.4 of it, and some lie between.", "The hybrid's gaps of these glasses can miss those of real films by about 2 eV either way. Silica's is 9.9 eV against a measured 8.9 (Afanas'ev and Stesmans, 2000)."], "quench_ps": 14.4, "partly_crystallised": true, "density_g_cm3": 6.166, "optical_permittivity_zz": 4.434, "gap_ev": {"r2scan": 3.808, "hse06": 4.731, "dielectric_dependent_pbe0": 5.264, "dielectric_dependent_pbe0_with_vibrations": 5.226}, "cations": {"La": {"anions_around": 6.656, "median_bond_angstrom": 2.459}, "Ti": {"anions_around": 5.5, "median_bond_angstrom": 1.941}}, "largest_force_left_ev_angstrom": 0.014, "structure_from_learned_potential": {"lattice_angstrom": [[11.387, 0.0, 0.0], [0.0, 11.387, 0.0], [0.0, 0.0, 11.387]], "sites_fractional": [["La", 0.0641, 0.9685, 0.053], ["La", 0.6484, 0.3128, 0.0641], ["O", 0.0194, 0.5462, 0.161], ["O", 0.648, 0.1347, 0.193], ["La", 0.1155, 0.4935, 0.3599], ["O", 0.6481, 0.6012, 0.4803], ["La", 0.3868, 0.4268, 0.1956], ["O", 0.9779, 0.8975, 0.6631], ["La", 0.0144, 0.7767, 0.4951], ["La", 0.9246, 0.2732, 0.5131], ["O", 0.9395, 0.6151, 0.3911], ["O", 0.7917, 0.8055, 0.7757], ["La", 0.1507, 0.5913, 0.0108], ["Ti", 0.0895, 0.0162, 0.3764], ["O", 0.4327, 0.8015, 0.433], ["O", 0.2426, 0.5734, 0.2031], ["O", 0.1979, 0.2967, 0.1774], ["La", 0.8026, 0.5462, 0.9277], ["O", 0.5312, 0.4837, 0.0269], ["O", 0.6925, 0.7514, 0.9778], ["Ti", 0.9662, 0.7996, 0.8023], ["O", 0.926, 0.9534, 0.8884], ["O", 0.8638, 0.4414, 0.6496], ["O", 0.2179, 0.5673, 0.7921], ["O", 0.2736, 0.0589, 0.0856], ["O", 0.2776, 0.1927, 0.7456], ["O", 0.7411, 0.3468, 0.8785], ["O", 0.722, 0.3139, 0.478], ["Ti", 0.7925, 0.8798, 0.9616], ["O", 0.3176, 0.9262, 0.7151], ["La", 0.0553, 0.4599, 0.7297], ["La", 0.7534, 0.482, 0.3267], ["La", 0.3062, 0.29, 0.558], ["La", 0.577, 0.202, 0.379], ["La", 0.4433, 0.5737, 0.4893], ["La", 0.2656, 0.2349, 0.9469], ["O", 0.4073, 0.1885, 0.2337], ["O", 0.5914, 0.3743, 0.2622], ["O", 0.9532, 0.0702, 0.436], ["La", 0.1149, 0.0405, 0.7293], ["O", 0.6915, 0.1559, 0.7179], ["La", 0.4981, 0.0954, 0.7613], ["La", 0.2374, 0.7312, 0.6766], ["O", 0.0456, 0.8705, 0.3076], ["O", 0.424, 0.668, 0.6773], ["O", 0.6574, 0.5701, 0.7681], ["O", 0.789, 0.4611, 0.1123], ["O", 0.0864, 0.13, 0.9203], ["O", 0.7063, 0.009, 0.9536], ["La", 0.2947, 0.7541, 0.2712], ["La", 0.5549, 0.6725, 0.1058], ["O", 0.1987, 0.6579, 0.4747], ["O", 0.4214, 0.6965, 0.9271], ["O", 0.8616, 0.9062, 0.1151], ["O", 0.9965, 0.6652, 0.7007], ["O", 0.1276, 0.8401, 0.841], ["O", 0.9377, 0.3559, 0.3226], ["O", 0.1067, 0.37, 0.546], ["O", 0.1763, 0.7925, 0.092], ["La", 0.9829, 0.3446, 0.1201], ["O", 0.9988, 0.4485, 0.9247], ["O", 0.2339, 0.111, 0.3849], ["La", 0.8301, 0.0681, 0.2424], ["La", 0.3147, 0.8603, 0.9506], ["Ti", 0.2502, 0.1546, 0.2237], ["O", 0.9501, 0.1569, 0.6868], ["O", 0.0725, 0.09, 0.2234], ["O", 0.5807, 0.9292, 0.642], ["O", 0.2885, 0.4318, 0.985], ["O", 0.7241, 0.6919, 0.2438], ["La", 0.782, 0.9888, 0.6055], ["O", 0.4365, 0.8469, 0.1449], ["La", 0.7896, 0.6342, 0.6221], ["O", 0.4764, 0.1982, 0.9513], ["La", 0.3733, 0.9656, 0.5243], ["O", 0.6949, 0.0156, 0.4026], ["O", 0.9378, 0.7223, 0.9539], ["O", 0.8532, 0.198, 0.0796], ["O", 0.4868, 0.9452, 0.8969], ["La", 0.6361, 0.8044, 0.3895], ["La", 0.57, 0.7819, 0.7839], ["La", 0.8476, 0.1618, 0.87], ["La", 0.919, 0.7143, 0.1969], ["O", 0.4572, 0.4071, 0.6457], ["La", 0.6653, 0.3614, 0.6801], ["O", 0.3276, 0.4196, 0.401], ["O", 0.8028, 0.8078, 0.5056], ["O", 0.4618, 0.6167, 0.2797], ["O", 0.4571, 0.1505, 0.5442], ["La", 0.4233, 0.51, 0.8396], ["O", 0.162, 0.9341, 0.5063], ["La", 0.5073, 0.0381, 0.0862]]}, "structure_after_r2scan": {"lattice_angstrom": [[11.666, 0.348, -0.273], [0.348, 11.32, 0.008], [-0.273, 0.008, 11.299]], "sites_fractional": [["La", 0.0671, 0.9646, 0.0673], ["La", 0.6435, 0.3121, 0.0612], ["O", 0.012, 0.5331, 0.1344], ["O", 0.6501, 0.1379, 0.1897], ["La", 0.1116, 0.5069, 0.3584], ["O", 0.6442, 0.5878, 0.4889], ["La", 0.3807, 0.4279, 0.1978], ["O", 0.9588, 0.9202, 0.659], ["La", 0.9995, 0.7988, 0.4763], ["La", 0.9272, 0.2742, 0.5049], ["O", 0.9462, 0.6379, 0.3652], ["O", 0.7932, 0.8118, 0.7763], ["La", 0.1469, 0.6013, 0.0096], ["Ti", 0.1036, 0.0229, 0.3781], ["O", 0.4224, 0.7959, 0.4445], ["O", 0.231, 0.5817, 0.2079], ["O", 0.2055, 0.2938, 0.1748], ["La", 0.8177, 0.5269, 0.9185], ["O", 0.51, 0.4724, 0.028], ["O", 0.714, 0.7466, 0.9888], ["Ti", 0.9688, 0.8025, 0.7924], ["O", 0.9288, 0.9508, 0.8956], ["O", 0.8667, 0.44, 0.646], ["O", 0.2067, 0.5595, 0.7868], ["O", 0.2854, 0.047, 0.1013], ["O", 0.2363, 0.2769, 0.7519], ["O", 0.7295, 0.3433, 0.8777], ["O", 0.7242, 0.3049, 0.4744], ["Ti", 0.7941, 0.8856, 0.9512], ["O", 0.3165, 0.9874, 0.7404], ["La", 0.067, 0.412, 0.7352], ["La", 0.7351, 0.4762, 0.3285], ["La", 0.3106, 0.2956, 0.5609], ["La", 0.5748, 0.1975, 0.3846], ["La", 0.4457, 0.5759, 0.4943], ["La", 0.2631, 0.2328, 0.9508], ["O", 0.4109, 0.1843, 0.2455], ["O", 0.5864, 0.3701, 0.2617], ["O", 0.9574, 0.0654, 0.4272], ["La", 0.1092, 0.0414, 0.7215], ["O", 0.7069, 0.1549, 0.7133], ["La", 0.5297, 0.0895, 0.7846], ["La", 0.2186, 0.7156, 0.6655], ["O", 0.088, 0.8841, 0.2994], ["O", 0.4115, 0.6726, 0.6833], ["O", 0.6715, 0.5744, 0.7668], ["O", 0.7624, 0.4872, 0.1058], ["O", 0.1043, 0.1078, 0.9264], ["O", 0.7045, 0.0159, 0.9378], ["La", 0.298, 0.7587, 0.2691], ["La", 0.5599, 0.6601, 0.1007], ["O", 0.186, 0.6674, 0.4664], ["O", 0.4197, 0.696, 0.9301], ["O", 0.8656, 0.8978, 0.1146], ["O", 0.9963, 0.6857, 0.6742], ["O", 0.1291, 0.837, 0.8194], ["O", 0.9241, 0.3655, 0.319], ["O", 0.1059, 0.3721, 0.5294], ["O", 0.1976, 0.7983, 0.0762], ["La", 0.9952, 0.3255, 0.1323], ["O", 0.9806, 0.3818, 0.9187], ["O", 0.2486, 0.1013, 0.3916], ["La", 0.8263, 0.0617, 0.2399], ["La", 0.3141, 0.8735, 0.9302], ["Ti", 0.2591, 0.1494, 0.2297], ["O", 0.9787, 0.2043, 0.6995], ["O", 0.0824, 0.1083, 0.2273], ["O", 0.5738, 0.9189, 0.6549], ["O", 0.2767, 0.4317, 0.9905], ["O", 0.7067, 0.6847, 0.2538], ["La", 0.7639, 0.9794, 0.6056], ["O", 0.482, 0.8476, 0.1899], ["La", 0.7981, 0.6365, 0.6193], ["O", 0.471, 0.1963, 0.9572], ["La", 0.3735, 0.9662, 0.5462], ["O", 0.681, 0.0108, 0.3984], ["O", 0.959, 0.7026, 0.9299], ["O", 0.8591, 0.1903, 0.0829], ["O", 0.4958, 0.9321, 0.9135], ["La", 0.6131, 0.8072, 0.3798], ["La", 0.5717, 0.7644, 0.7932], ["La", 0.8675, 0.1768, 0.8694], ["La", 0.8798, 0.6874, 0.1695], ["O", 0.4642, 0.4094, 0.6507], ["La", 0.6694, 0.3674, 0.6722], ["O", 0.3321, 0.4255, 0.4088], ["O", 0.794, 0.8033, 0.4974], ["O", 0.4586, 0.6099, 0.2732], ["O", 0.4607, 0.1469, 0.5584], ["La", 0.4031, 0.501, 0.8431], ["O", 0.1617, 0.943, 0.5255], ["La", 0.5069, 0.0305, 0.1025]]}, "run_times": ["r²SCAN and HSE06 on the channel in our DFT code, 2 runs (3 to 12 atoms): 24 to 45 s each on 16 vCPUs (AMD EPYC, Intel Xeon).", "melt, quench and vibrations of the glass with PET-MAD, 6 runs (92 atoms): 1,781 to 1,910 s each on 4 vCPUs (AMD EPYC).", "r²SCAN relaxation of the glass in our DFT code, 6 runs (92 atoms): 167 to 620 s each on 16 vCPUs (AMD EPYC).", "levels of the glass in our DFT code, once with HSE06 and twice with dielectric-dependent PBE0, 6 runs (92 atoms): 241 to 458 s each on 16 vCPUs (AMD EPYC, Intel Xeon).", "melt and quench of the film with PET-MAD, 16 runs (119 atoms): 1,855 to 2,255 s each on 4 vCPUs (AMD EPYC).", "relaxation of the sheet on the film with PET-MAD and D3, 16 runs (155 atoms): 254 to 680 s each on 4 vCPUs (AMD EPYC).", "r²SCAN+rVV10 relaxation of the stack in our DFT code, 15 runs (155 atoms): 105 to 240 s each on 16 vCPUs (AMD EPYC, Intel Xeon).", "r²SCAN+rVV10 relaxation of the stack in our DFT code, with no result as it stopped with an error, 2 runs: 330 to 452 s each on 16 vCPUs (AMD EPYC)."]}